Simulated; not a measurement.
{"formula": "RbZn4P3", "space_group": "P4/mmm", "property": "orbital make-up of the electronic states", "method": {"name": "r²SCAN, with Löwdin's projections of the states", "program": "our DFT code", "known_error": "In our tests on 61 crystals, our DFT code and VASP agreed within 0.05 eV on a centre and 1 point on a share nine times in ten, but another choice of orbitals often changes a share by 10 to 60% of itself, and typically moves a centre by 0.1 eV, or by 0.3 for an early metal's d and 0.7 for a metal's p."}, "notes": ["Our DFT code projects the states on free atoms' orbitals, made orthogonal by Löwdin's method, and our own script averages over energy, so counts and shares are approximate.", "A shell's centre is the mean energy of the middle 80% of its filled states, over all its element's atoms, and its marks are the means around their 10% and 90% points. Its count includes its share of the bonds, so a formally empty shell has one too.", "In our tests against measurement (in arXiv:1505.05245 and arXiv:2007.11150), r²SCAN put the d states of Zn and Cd 1.6 to 3.2 eV too high.", "Energies are from the valence-band top, and states are counted down to −17 eV. A shell may have gaps between its marks, so its centre is a mean and needn't be a level. Weight in a distant band can pull a mark far out, and the centre too.", "The shares of the highest filled and the lowest empty state are means over any states that are degenerate with them. Those within 0.3 eV can differ, since a flatter band nearby can outweigh that state.", "These states are calculated without spin–orbit coupling, which would split Rb 4p."], "caution": "Some of these results are doubtful; see the notes after them.", "values": {"filled_shells": {"Rb 4p": {"electrons_per_atom": 6.0, "centre_eV": -11.76, "lower_mark_eV": -12.0, "upper_mark_eV": -11.4}, "Zn 3d": {"electrons_per_atom": 10.0, "centre_eV": -7.42, "lower_mark_eV": -7.8, "upper_mark_eV": -6.9}, "P 3p": {"electrons_per_atom": 4.7, "centre_eV": -2.83, "lower_mark_eV": -6.5, "upper_mark_eV": -0.8}}, "shares_within_0.3_eV_of_the_valence_band_top_percent": {"P 3p": 91, "Zn 3d": 6, "the rest": 3}, "shares_within_0.3_eV_of_the_conduction_band_bottom_percent": {"P 3p": 4, "Zn 3d": 1, "the rest": 95}, "shares_of_the_highest_filled_state_percent": {"P 3p": 92, "Zn 3d": 6, "the rest": 2}, "shares_of_the_lowest_empty_state_percent": {"Zn 3d": 1, "the rest": 99}}, "structure": {"cell": {"a": 4.033, "c": 10.14}, "sites": [["Rb", "1a", 0, 0, 0], ["Zn", "4i", 0, 0.5, 0.3444], ["P", "1b", 0, 0, 0.5], ["P", "2h", 0.5, 0.5, 0.2175]], "relaxed_in": "r²SCAN", "starting_structure": "a measured one from the Crystallography Open Database"}, "ground_state": {"method": "r²SCAN", "program": "our DFT code", "energy_above_hull_meV_per_atom": 0, "magnetic_order": "none"}, "notes_on_the_results": {"notes": ["The highest energy at which Rb 4p holds most of the states is −11.54 eV, with no empty range between that and the next filled states.", "The rest of the states lies in shells that aren't named, such as most elements' outer s, or in no orbital, as between the atoms. At the conduction-band bottom it is so large that the named shells are a poor description. Most metals' empty p shells aren't projected on, so their neighbours' counts and shares take in part of that weight.", "The remaining notes are on the crystal's structure and ground state.", "Learned potentials relaxed some other structures of this formula and put them higher, and DFT didn't calculate them, so one may still be lower.", "In r²SCAN, a gap as narrow as this crystal's is often half the real one, or less."]}, "run_times": {"this_property": ["Our DFT code, r²SCAN single point with density of states (8 atoms, 147 k-points, 1,176-point k-mesh for the density of states): 9 s on 16 vCPUs (AMD EPYC)."]}}